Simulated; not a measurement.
{"formula": "Sn2Te2Se", "space_group": "R-3m", "property": "band gap", "method": {"name": "HSE06, without phonons or spin–orbit coupling, but for the values that name the coupling", "program": "dft", "known_error": "In our tests HSE06 closed several narrow gaps, of up to 0.3 eV, and an optical one of 0.75 eV. A zero can also be false where the real crystal has a lower symmetry."}, "notes": ["The calculation keeps the crystal's symmetry, so it could miss a gap that needs orbitals or charges to order, or atoms to pair."], "values": {"band_gap_eV": 0.0, "band_gap_with_spin_orbit_eV": 0.0}, "structure": {"cell": {"a": 4.171, "c": 29.646}, "sites": [["Sn", "6c", 0, 0, 0.3924], ["Te", "6c", 0, 0, 0.2178], ["Se", "3a", 0, 0, 0]], "relaxed_in": "r²SCAN+rVV10", "starting_structure": "a calculated one from the Alexandria database"}, "ground_state": {"method": "r²SCAN+rVV10", "program": "dft", "energy_above_hull_meV_per_atom": 13, "band_gap_eV": 0.0, "band_gap_with_spin_orbit_eV": 0.0, "magnetic_order": "none"}, "notes_on_the_results": {"notes": ["When HSE06 is made self-consistent with spin–orbit coupling, there is still no gap."]}, "run_times": {"this_property": ["HSE06 single point with band energies (5 atoms, 100 k-points, bands at 11 k-points): 93 s on 16 vCPUs (AMD EPYC).", "r²SCAN+SOC single point with band energies (5 atoms, 242 k-points, with a search for the band edges over many further k-points): 12 s on 16 vCPUs (AMD EPYC).", "HSE06+SOC single point with band energies (5 atoms, 100 k-points, bands at 5 k-points): 5.4 min on 16 vCPUs (AMD EPYC).", "r²SCAN single point, 2 runs (5 atoms): 5 s (100 k-points) and 13 s (722 k-points) on 4 vCPUs (AMD EPYC).", "r²SCAN single point with band energies (5 atoms, 392 k-points, bands at 180 k-points): 23 s on 4 vCPUs (AMD EPYC).", "Together these used 2.0 vCPU-hours."]}}